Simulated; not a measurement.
{"formula": "HfPt5P", "space_group": "P4/mmm", "property": "plasma frequency and Fermi velocity", "method": {"name": "r²SCAN", "program": "The DFT code and BoltzTraP2 26.3.1", "known_error": "In our tests on 28 metals, its plasma frequencies missed the measured ones by 13% in the median and were mostly too high, most of all in the magnets Fe and FeSn, at 1.7 and 2.6 times the measured."}, "notes": ["BoltzTraP2 interpolated the bands from 192 irreducible k-points. The sums over the Fermi surface are at 300 K, without spin–orbit coupling. The plasma frequency is Drude's, unscreened. All electrons are taken to have one mean free path λ, which isn't calculated. Correlations that make electrons heavier are left out."], "structure": {"cell": {"a": 3.992, "c": 6.939}, "sites": [["Hf", "1a", 0, 0, 0], ["Pt", "1c", 0.5, 0.5, 0], ["Pt", "4i", 0, 0.5, 0.2919], ["P", "1d", 0.5, 0.5, 0.5]], "relaxed_in": "r²SCAN", "starting_structure": "a calculated one from the Alexandria database"}, "values": {"plasma_frequency_eV": 3.31, "rms_fermi_velocity_1e5_m_per_s": 4.34, "resistivity_times_mean_free_path_1e-16_ohm_m2": 22.6, "lowest_plasma_frequency_eV": 2.99, "highest_plasma_frequency_eV": 3.46, "resistivity_times_mean_free_path_along_best_axis_1e-16_ohm_m2": 19.8, "resistivity_times_mean_free_path_along_worst_axis_1e-16_ohm_m2": 31.4}, "ground_state": {"method": "r²SCAN", "program": "dft", "energy_above_hull_meV_per_atom": 2, "magnetic_order": "none"}, "notes_on_the_results": {"notes": ["The plasma frequency is 3.46 eV in the ab plane and 2.99 along c, with a root mean square of 3.31. On their own k-mesh, these sums have 0.35 states per eV and atom at the Fermi level.", "The resistivity times λ is 19.8 × 10⁻¹⁶ Ω m² in the ab plane and 31.4 along c, with a harmonic mean of 22.6."]}, "run_times": {"this_property": ["r²SCAN single point with band energies, 2 runs (7 atoms, 384 k-points): 12 s (bands at 75 k-points) and 17 s (bands at 192 k-points) on 4 vCPUs (AMD EPYC).", "r²SCAN single point with band energies (7 atoms, 384 k-points, bands at 320 k-points): 11 s on 16 vCPUs (AMD EPYC).", "BoltzTraP2, band interpolation and Boltzmann transport, 2 runs (7 atoms, 4 bands): 7 s (192 irreducible k-points) and 9 s (75 irreducible k-points) on 4 vCPUs (AMD EPYC).", "Together these used 5.9 vCPU-minutes."]}}